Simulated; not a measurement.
{"formula": "BaRhO3", "space_group": "P6_3/mmc", "property": "surface energy and work function", "of": {"face": "(1 0 -1 0)", "termination": "half a plane of Ba2O2, with 2 O at 0.91 Å beneath it as cut"}, "method": {"name": "r²SCAN on a slab", "program": "dft", "known_error": "In our r²SCAN tests on four faces of Fe and Ni, work functions were 0.25 to 1.0 eV too low, and Fe's mean surface energy matched measurement; other magnets' are untested."}, "notes": ["The slab was started in the crystal's magnetic order, and no other was tried at the face.", "The surface stress is rough: in our test on one face of a metal, it went from 0.8 to 1.9 N/m with the mesh and the thickness.", "The moments are sizes, for each element's outermost atoms, however deep those lie. Each is within a sphere whose radius is about 0.4 of its atom's shortest bond, so a change in that bond at the face changes the value by that alone.", "The cut leaves half of one plane on each side, and a face that ends in a whole plane can have very different values.", "The cut breaks 28.9 Ba–O (2.87 to 3.02 Å) and 3.6 Rh–O (1.99 Å) bonds per nm², for the two new faces together.", "The slab is bare and stoichiometric. A learned potential (PET-OMat) chose its cut and starting positions, from which r²SCAN relaxed it, with its middle held. A reconstruction may have been missed, and no other thickness was tried.", "The remaining notes are on the crystal's structure and ground state.", "A real form can lie above another if it is made at high pressure or temperature. DFT can also misrank two forms, as r²SCAN puts rutile above anatase, and hcp Co above bcc.", "Without a U, r²SCAN can turn an insulating oxide or halide with moments into a metal.", "r²SCAN can give a metal moments that are too large, or that the real one lacks, and can choose the wrong order."], "caution": "Some of these results are doubtful; see the notes after them.", "structure": {"cell": {"a": 5.747, "c": 9.636}, "sites": [["Ba", "2a", 0, 0, 0], ["Ba", "2c", "1/3", "2/3", 0.25], ["Rh", "4f", "1/3", "2/3", 0.6138], ["O", "6g", 0.5, 0, 0], ["O", "6h", 0.8177, 0.6354, 0.25]], "relaxed_in": "r²SCAN", "starting_structure": "a measured one from the Crystallography Open Database", "slab": {"atoms": 60, "thickness_A": 14.9, "surface_cell": {"a": 5.75, "b": 9.64, "gamma": 90.0}}}, "values": {"surface_energy_J_per_m2": 0.93, "work_function_eV": 3.45, "tensile_surface_stress_averaged_over_directions_N_per_m": 0.3, "outer_atoms_move_out_from_slab_middle_A": {"O": -0.19, "Ba": -0.26}, "moment_within_spheres_of_topmost_atoms_μB": {"Rh": 0.54}, "their_moment_within_spheres_in_the_crystal_μB": {"Rh": 0.53}}, "ground_state": {"method": "r²SCAN", "program": "dft", "energy_above_hull_meV_per_atom": 15, "magnetic_order": "ferromagnetic"}, "notes_on_the_results": {"notes": ["Relaxed in a learned potential, the crystal itself gains a little by distorting, which may have lowered this surface energy by up to 0.04 J/m².", "Another cut of this face gives 1.01 J/m², as the mean of its two sides.", "The remaining notes are on the crystal's structure and ground state.", "The crystal lies 15 meV per atom above another structure of this formula, one from our own calculations in space group Pnma.", "The Rh ions lie on a symmetry axis and, by a rough count from the net moment, may have their d level partly filled. Uniform strains that split it led to no clearly lower state, but no run started from a Jahn–Teller distortion that alternates from ion to ion. So r²SCAN could have missed a gap that needs such a distortion, or an order of the orbitals or charges.", "The ground state leaves out spin–orbit coupling, which is strong on Rh, and can change or remove the moments, and with them the order and any gap."]}, "run_times": {"this_property": ["The learned potential PET-OMat, first guess at the structure, which DFT may not use (20 atoms): 10 s on 4 vCPUs (AMD EPYC).", "The learned potential PET-OMat, screening and relaxations of candidate slabs, 4 runs: from 75 s (at most 96 atoms, 1 face) to 5.4 min (at most 155 atoms, 6 faces) on 16 vCPUs, summing to 13 min.", "r²SCAN relaxation in a fixed cell, 5 runs (spin-polarised, cell with vacuum): from 97 s (40 atoms, 49 k-points, 7 steps) to 8.2 min (60 atoms, 28 k-points, 7 steps) on 16 vCPUs (AMD EPYC), summing to 23 min.", "r²SCAN single point, 8 runs (spin-polarised): from 26 s (20 atoms, 700 k-points) to 7.7 min (60 atoms, 50 k-points, cell with vacuum) on 16 vCPUs (AMD EPYC), summing to 29 min.", "Together these used 18 vCPU-hours.", "These runs were for 5 cuts of its faces together."]}}